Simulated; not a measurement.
{"material": "amorphous Si₀.₆La₀.₄O₁.₈ on monolayer MoS₂", "family": "amorphous insulators on monolayer channels", "design": {"channel": "MoS2", "host": "Si", "guest": "La", "share": 0.4, "nitrogen": 0}, "what": "one periodic stack of amorphous Si₀.₆La₀.₄O₁.₈ and monolayer MoS₂, with two interfaces", "formula": "La16Mo12H8O76S24Si24", "method": "A stack is periodic, with one perfect trigonal prismatic sheet of 12 formula units between the two faces of a film of the insulator. The film was melted and quenched alone by the learned potential PET-MAD, with every mass set to 25 u, and four hydrogens on each face, which extra anions balance (two H₂O in an oxide). Restraints kept it within 21 Å, the anions apart, and each hydrogen on an anion near its face. That potential, with D3's dispersion, laid the sheet on the film and set the stack's height. Then r²SCAN+rVV10 relaxed its atoms for up to about eight steps at Γ, and r²SCAN at one other k-point lined up the sheet and the film's middle by the potentials at their atoms. The insulator's edges are medians over 6 cells of the glass alone, which PET-MAD quenched and r²SCAN relaxed. They are from PBE0 with 1/ε∞ of exact exchange, in one snapshot of PET-MAD's zero-point and 300 K vibrations. The sheet is cut from the 2H crystal, as r²SCAN+rVV10 relaxes that. Its edges are the free sheet's in HSE06, each moved as spin–orbit coupling moves r²SCAN's. The code is our DFT code, but for the crystal, the spin–orbit shifts and the glass's ε∞, which are VASP's.", "check_against_measurements": {"summary": "This method failed its check, against 20 barriers for holes by photoemission on MoS₂ and WS₂ of one or more layers. A change of insulator was 1.31 eV off (root mean square), where 0.5 was allowed and predicting no change gives 1.28. The values were 1.0 eV off, and the worst, one each of TiO₂ and ZnO, 2.5 eV. Three changes of channel on silica were 0.95 eV off, against 0.57. Six conduction edges by internal photoemission were from 0.4 eV too low to 1.4 eV too high. These figures are from before hydrogen was tethered to the anions in the melt. The channel's gap, which the barrier for electrons subtracts, is unchecked, as are the density, the permittivity and the bonds.", "properties": {}}, "caveats": ["The barriers rest on the dipoles of the film's faces, which the potential and the assumed amount of hydrogen set, and the standard errors leave that out. The potential feels no long-range field, and nothing keeps a film unpolarised. So a stack's barriers are for the film's middle, between faces whose own can differ by 2 eV. An insulator that is grown on a sheet may meet it quite differently, and its screening of the sheet's gap isn't included.", "A stack has a gap if r²SCAN gives it over 0.3 eV at its one k-point. The others are averaged in, and the mean is unsound if they are the majority.", "By our own rule, a cell is partly crystallised if its cations' strongest Bragg peak is over half a perfect crystal's. Glassy ones have 0.15 to 0.4 of it, and some lie between.", "The hybrid's gaps of these glasses can miss those of real films by about 2 eV either way. Silica's is 9.9 eV against a measured 8.9 (Afanas'ev and Stesmans, 2000).", "The quick quench leaves defects in some films, such as molecules of water, or silicon with under four anions."], "against_photoemission": "This very pair wasn't compared. In the check's SiO₂ on monolayer MoS₂, the insulator's conduction edge over the channel's valence edge is 1.41 eV above one group's measured value. In the check's SiO₂ on multilayer MoS₂, the insulator's conduction edge over the channel's valence edge is 0.97 eV above one group's measured value. This design may miss by another amount.", "this_stack": {"electron_barrier_ev": 3.308, "hole_barrier_ev": 1.957, "r2scan_gap_at_one_k_point_ev": 2.098}, "mean_of_all_stacks": {"electron_barrier_ev": 3.335, "hole_barrier_ev": 1.93, "percent_with_a_gap": 100.0}, "partly_crystallised": false, "strongest_bragg_peak_of_the_cations": 0.275, "closest_pair_across_without_hydrogen": {"atoms": "S–O", "angstrom": 2.93}, "hydrogens_on_no_anion": 0, "oxygens_with_two_or_more_hydrogens": 0, "silicons_with_under_four_anions": 0, "quench_ps": 13.8, "structure_from_learned_potential": {"lattice_angstrom": [[11.0, 0.0, 0.0], [-5.5, 9.526, 0.0], [0.0, 0.0, 25.018]], "sites_fractional": [["Mo", 0.1554, 0.6515, 0.058], ["S", 0.8229, 0.3188, 0.9952], ["S", 0.8223, 0.3182, 0.1192], ["Mo", 0.3236, 0.9841, 0.0592], ["S", 0.9891, 0.6529, 0.9964], ["S", 0.9886, 0.6491, 0.121], ["Mo", 0.1543, 0.1527, 0.0598], ["S", 0.823, 0.8174, 0.9967], ["S", 0.8204, 0.8177, 0.1214], ["Mo", 0.3226, 0.4864, 0.058], ["S", 0.989, 0.1499, 0.9963], ["S", 0.9872, 0.1526, 0.121], ["Mo", 0.4886, 0.8175, 0.0578], ["S", 0.1565, 0.486, 0.9951], ["S", 0.1556, 0.4854, 0.1198], ["Mo", 0.4897, 0.3193, 0.0581], ["S", 0.1533, 0.9829, 0.0008], ["S", 0.1559, 0.9853, 0.1215], ["Mo", 0.6558, 0.6519, 0.0586], ["S", 0.3206, 0.3175, 0.997], ["S", 0.3237, 0.321, 0.1206], ["Mo", 0.8226, 0.9839, 0.0584], ["S", 0.49, 0.6519, 0.9959], ["S", 0.4885, 0.6522, 0.1203], ["Mo", 0.6565, 0.1512, 0.0571], ["S", 0.322, 0.8187, 0.996], ["S", 0.3227, 0.8172, 0.1206], ["Mo", 0.8229, 0.4853, 0.0579], ["S", 0.4873, 0.1507, 0.9956], ["S", 0.4918, 0.1536, 0.1195], ["Mo", 0.9857, 0.8149, 0.0601], ["S", 0.6559, 0.4858, 0.9961], ["S", 0.6564, 0.4854, 0.1203], ["Mo", 0.9893, 0.3183, 0.0575], ["S", 0.6566, 0.9838, 0.9955], ["S", 0.6552, 0.9841, 0.1191], ["O", 0.6544, 0.1634, 0.6782], ["Si", 0.0753, 0.0841, 0.8504], ["O", 0.9987, 0.0169, 0.3349], ["Si", 0.9464, 0.7958, 0.4562], ["O", 0.6744, 0.0041, 0.388], ["Si", 0.5844, 0.9662, 0.8153], ["O", 0.414, 0.8599, 0.8041], ["O", 0.8169, 0.2648, 0.3343], ["O", 0.7263, 0.2435, 0.4327], ["O", 0.6502, 0.4852, 0.8523], ["Si", 0.1102, 0.1758, 0.3204], ["O", 0.6893, 0.9515, 0.6565], ["O", 0.4948, 0.8273, 0.568], ["O", 0.2512, 0.9194, 0.7482], ["O", 0.6392, 0.8407, 0.2883], ["O", 0.4098, 0.2773, 0.8798], ["Si", 0.0927, 0.4771, 0.571], ["Si", 0.7979, 0.8788, 0.8101], ["Si", 0.9907, 0.0914, 0.487], ["O", 0.4437, 0.8795, 0.6986], ["O", 0.8359, 0.4846, 0.3877], ["O", 0.5815, 0.2729, 0.3528], ["O", 0.7801, 0.6873, 0.4688], ["La", 0.0541, 0.0048, 0.7091], ["O", 0.4943, 0.2828, 0.7863], ["O", 0.6231, 0.1851, 0.5773], ["La", 0.861, 0.164, 0.6038], ["Si", 0.4882, 0.391, 0.8304], ["Si", 0.485, 0.7056, 0.3015], ["Si", 0.7712, 0.6513, 0.7384], ["Si", 0.3165, 0.1441, 0.6182], ["Si", 0.834, 0.4967, 0.5788], ["O", 0.9307, 0.3928, 0.2415], ["O", 0.1445, 0.2261, 0.4833], ["Si", 0.6187, 0.2491, 0.6343], ["O", 0.1982, 0.2882, 0.3671], ["La", 0.3943, 0.4028, 0.7053], ["O", 0.9116, 0.7588, 0.705], ["O", 0.1544, 0.0926, 0.7941], ["O", 0.5903, 0.0936, 0.849], ["O", 0.4007, 0.9509, 0.5013], ["O", 0.6564, 0.8765, 0.8338], ["O", 0.1411, 0.8984, 0.2504], ["O", 0.5752, 0.5871, 0.5384], ["O", 0.9042, 0.1526, 0.4483], ["La", 0.1697, 0.7253, 0.3284], ["Si", 0.6101, 0.0013, 0.6962], ["La", 0.4593, 0.425, 0.3596], ["La", 0.5608, 0.0305, 0.3006], ["O", 0.7284, 0.4645, 0.5282], ["O", 0.4982, 0.7821, 0.4656], ["O", 0.6626, 0.0371, 0.4963], ["O", 0.2371, 0.1688, 0.2863], ["O", 0.9393, 0.6514, 0.3017], ["O", 0.1621, 0.0218, 0.8865], ["La", 0.1598, 0.4342, 0.8213], ["O", 0.0215, 0.2348, 0.2874], ["O", 0.965, 0.1552, 0.6833], ["O", 0.9147, 0.9546, 0.8572], ["La", 0.5258, 0.2025, 0.4989], ["O", 0.2414, 0.9762, 0.6198], ["O", 0.6554, 0.0401, 0.7585], ["Si", 0.5098, 0.8932, 0.5105], ["La", 0.7814, 0.8677, 0.361], ["Si", 0.7388, 0.1004, 0.4391], ["O", 0.9574, 0.3808, 0.6746], ["O", 0.6939, 0.138, 0.2312], ["O", 0.7633, 0.7158, 0.7989], ["La", 0.7578, 0.3289, 0.8034], ["La", 0.1129, 0.4064, 0.424], ["Si", 0.8515, 0.6214, 0.3549], ["O", 0.7042, 0.6179, 0.3523], ["O", 0.2105, 0.6587, 0.7451], ["O", 0.1013, 0.34, 0.5862], ["O", 0.3162, 0.9835, 0.33], ["La", 0.0138, 0.6087, 0.6879], ["O", 0.9624, 0.4574, 0.8574], ["O", 0.2569, 0.6669, 0.407], ["O", 0.0753, 0.4714, 0.3347], ["O", 0.4435, 0.5481, 0.2879], ["O", 0.3806, 0.7669, 0.2899], ["O", 0.8584, 0.9588, 0.7561], ["O", 0.058, 0.7914, 0.4933], ["O", 0.7984, 0.5195, 0.7498], ["La", 0.3217, 0.4084, 0.5408], ["O", 0.2291, 0.1964, 0.653], ["O", 0.3609, 0.2092, 0.5577], ["O", 0.4695, 0.2316, 0.6518], ["O", 0.5023, 0.7013, 0.3697], ["O", 0.4085, 0.5153, 0.6275], ["Si", 0.2674, 0.0393, 0.2795], ["Si", 0.0109, 0.3005, 0.714], ["O", 0.9179, 0.0431, 0.5441], ["O", 0.9596, 0.7576, 0.3936], ["Si", 0.7351, 0.3206, 0.3737], ["O", 0.9196, 0.4143, 0.5624], ["O", 0.1765, 0.375, 0.7314], ["La", 0.3479, 0.0583, 0.8255], ["O", 0.1713, 0.5309, 0.5139], ["O", 0.9373, 0.6532, 0.5965], ["La", 0.2021, 0.8031, 0.5583], ["O", 0.9582, 0.9503, 0.4523], ["O", 0.549, 0.4176, 0.4573], ["O", 0.1016, 0.2349, 0.8673], ["O", 0.4084, 0.0949, 0.2419], ["O", 0.1559, 0.6084, 0.6119], ["O", 0.6301, 0.6111, 0.7049], ["O", 0.9436, 0.3018, 0.7729], ["O", 0.7361, 0.4158, 0.6319], ["Si", 0.323, 0.8219, 0.7461], ["Si", 0.966, 0.345, 0.2974], ["Si", 0.4002, 0.6697, 0.4217], ["O", 0.3578, 0.5098, 0.4386], ["Si", 0.6564, 0.5453, 0.4959], ["O", 0.4037, 0.4632, 0.8081], ["La", 0.6027, 0.7192, 0.6179], ["H", 0.7125, 0.0888, 0.2035], ["H", 0.4219, 0.1304, 0.2059], ["H", 0.843, 0.3142, 0.2273], ["H", 0.0438, 0.8585, 0.2605], ["H", 0.9598, 0.498, 0.8912], ["H", 0.1416, 0.9986, 0.9244], ["H", 0.7021, 0.5825, 0.8383], ["H", 0.3718, 0.2975, 0.9114]]}, "structure_after_r2scan": {"lattice_angstrom": [[11.0, 0.0, 0.0], [-5.5, 9.526, 0.0], [0.0, 0.0, 25.018]], "sites_fractional": [["Mo", 0.1071, 0.6048, 0.0594], ["S", 0.7746, 0.272, 0.9956], ["S", 0.7737, 0.2718, 0.1205], ["Mo", 0.2738, 0.9373, 0.0597], ["S", 0.9406, 0.6055, 0.997], ["S", 0.9394, 0.6024, 0.1224], ["Mo", 0.1065, 0.1054, 0.0602], ["S", 0.7738, 0.771, 0.9973], ["S", 0.772, 0.771, 0.1225], ["Mo", 0.2738, 0.4387, 0.0593], ["S", 0.9409, 0.1043, 0.9968], ["S", 0.9396, 0.1058, 0.1221], ["Mo", 0.4406, 0.7715, 0.0589], ["S", 0.1078, 0.4392, 0.9965], ["S", 0.107, 0.438, 0.1216], ["Mo", 0.4403, 0.2722, 0.0587], ["S", 0.1039, 0.9352, 0.0], ["S", 0.1069, 0.938, 0.1225], ["Mo", 0.6068, 0.6048, 0.0594], ["S", 0.2721, 0.2712, 0.9973], ["S", 0.2748, 0.2726, 0.122], ["Mo", 0.7739, 0.938, 0.0593], ["S", 0.4407, 0.6048, 0.9966], ["S", 0.4403, 0.6054, 0.1218], ["Mo", 0.6084, 0.1051, 0.0581], ["S", 0.2735, 0.7715, 0.9967], ["S", 0.2743, 0.7711, 0.122], ["Mo", 0.7737, 0.4379, 0.0587], ["S", 0.4392, 0.104, 0.9962], ["S", 0.4425, 0.106, 0.12], ["Mo", 0.9382, 0.7693, 0.0606], ["S", 0.6071, 0.4389, 0.9965], ["S", 0.6071, 0.4377, 0.1214], ["Mo", 0.9407, 0.2719, 0.0587], ["S", 0.6081, 0.9375, 0.9962], ["S", 0.6068, 0.9387, 0.1211], ["O", 0.6675, 0.1795, 0.6791], ["Si", 0.0896, 0.0999, 0.8525], ["O", 0.011, 0.0371, 0.3386], ["Si", 0.961, 0.8052, 0.4549], ["O", 0.6808, 0.0164, 0.3878], ["Si", 0.6003, 0.9828, 0.8157], ["O", 0.4296, 0.8767, 0.8048], ["O", 0.8327, 0.2756, 0.3332], ["O", 0.7468, 0.2626, 0.4312], ["O", 0.6606, 0.4977, 0.8536], ["Si", 0.1256, 0.191, 0.3199], ["O", 0.7012, 0.9665, 0.6563], ["O", 0.5056, 0.8439, 0.5668], ["O", 0.2653, 0.9364, 0.7501], ["O", 0.6579, 0.8559, 0.2901], ["O", 0.4179, 0.2974, 0.8818], ["Si", 0.1061, 0.4917, 0.5706], ["Si", 0.8137, 0.8946, 0.8118], ["Si", 0.0025, 0.1028, 0.4863], ["O", 0.4565, 0.8965, 0.6993], ["O", 0.8549, 0.5013, 0.3834], ["O", 0.599, 0.288, 0.3512], ["O", 0.7921, 0.7006, 0.4656], ["La", 0.0708, 0.0224, 0.7106], ["O", 0.5085, 0.2957, 0.7878], ["O", 0.6361, 0.1993, 0.5776], ["La", 0.874, 0.1801, 0.6036], ["Si", 0.4994, 0.4043, 0.8308], ["Si", 0.5036, 0.7194, 0.3019], ["Si", 0.7851, 0.6683, 0.7386], ["Si", 0.3304, 0.1583, 0.6181], ["Si", 0.8479, 0.5125, 0.5788], ["O", 0.9365, 0.3974, 0.2394], ["O", 0.1548, 0.2402, 0.4828], ["Si", 0.6321, 0.2641, 0.6344], ["O", 0.2167, 0.3066, 0.3652], ["La", 0.4089, 0.4196, 0.7042], ["O", 0.928, 0.776, 0.7063], ["O", 0.1696, 0.1075, 0.7967], ["O", 0.6061, 0.1107, 0.8492], ["O", 0.4114, 0.9638, 0.4988], ["O", 0.6725, 0.8938, 0.8353], ["O", 0.1621, 0.9102, 0.2483], ["O", 0.5885, 0.6018, 0.5366], ["O", 0.9149, 0.1583, 0.4454], ["La", 0.1882, 0.7384, 0.3298], ["Si", 0.6233, 0.017, 0.6965], ["La", 0.478, 0.4398, 0.3578], ["La", 0.5758, 0.0412, 0.3009], ["O", 0.7443, 0.482, 0.5278], ["O", 0.5157, 0.798, 0.4646], ["O", 0.6743, 0.0551, 0.4953], ["O", 0.2472, 0.1762, 0.2855], ["O", 0.9618, 0.6734, 0.2986], ["O", 0.1804, 0.0459, 0.891], ["La", 0.1741, 0.4509, 0.8202], ["O", 0.0401, 0.25, 0.2844], ["O", 0.9771, 0.1685, 0.6831], ["O", 0.9304, 0.9672, 0.8597], ["La", 0.5415, 0.2172, 0.4981], ["O", 0.2549, 0.9903, 0.6203], ["O", 0.671, 0.0542, 0.7587], ["Si", 0.5223, 0.9088, 0.5089], ["La", 0.7964, 0.8816, 0.364], ["Si", 0.7514, 0.1154, 0.4379], ["O", 0.9695, 0.3953, 0.6756], ["O", 0.7105, 0.1284, 0.2282], ["O", 0.7773, 0.7316, 0.7993], ["La", 0.7717, 0.344, 0.8027], ["La", 0.1274, 0.4175, 0.4235], ["Si", 0.8701, 0.6389, 0.3511], ["O", 0.7219, 0.6331, 0.3486], ["O", 0.2244, 0.6754, 0.7458], ["O", 0.1148, 0.3553, 0.5871], ["O", 0.3299, 0.9963, 0.3312], ["La", 0.0266, 0.6232, 0.6878], ["O", 0.979, 0.4814, 0.855], ["O", 0.2737, 0.6774, 0.4066], ["O", 0.0889, 0.4845, 0.3324], ["O", 0.4612, 0.5632, 0.2857], ["O", 0.3994, 0.782, 0.2912], ["O", 0.878, 0.9793, 0.7589], ["O", 0.0667, 0.7891, 0.4916], ["O", 0.8091, 0.5343, 0.7496], ["La", 0.3334, 0.4206, 0.5407], ["O", 0.2431, 0.212, 0.6524], ["O", 0.3752, 0.2223, 0.5574], ["O", 0.4829, 0.2469, 0.652], ["O", 0.5178, 0.7082, 0.37], ["O", 0.4215, 0.5314, 0.6271], ["Si", 0.2823, 0.0497, 0.2797], ["Si", 0.0223, 0.3129, 0.7142], ["O", 0.9272, 0.0571, 0.5432], ["O", 0.9748, 0.7729, 0.3915], ["Si", 0.753, 0.3363, 0.3717], ["O", 0.933, 0.4294, 0.5627], ["O", 0.1886, 0.3876, 0.7312], ["La", 0.3621, 0.0727, 0.8273], ["O", 0.184, 0.5419, 0.5132], ["O", 0.9512, 0.6688, 0.5972], ["La", 0.2159, 0.8182, 0.5581], ["O", 0.9785, 0.9622, 0.4537], ["O", 0.5658, 0.4304, 0.4558], ["O", 0.1179, 0.2518, 0.8694], ["O", 0.427, 0.1117, 0.2434], ["O", 0.1698, 0.6239, 0.6111], ["O", 0.6451, 0.6303, 0.7045], ["O", 0.9561, 0.3127, 0.7734], ["O", 0.7493, 0.4311, 0.6318], ["Si", 0.3372, 0.839, 0.7473], ["Si", 0.9804, 0.3567, 0.2954], ["Si", 0.4168, 0.6803, 0.4222], ["O", 0.3728, 0.5212, 0.4403], ["Si", 0.6705, 0.5594, 0.4945], ["O", 0.4166, 0.4767, 0.8069], ["La", 0.6133, 0.7354, 0.6168], ["H", 0.7573, 0.0788, 0.2162], ["H", 0.4311, 0.1266, 0.2051], ["H", 0.852, 0.314, 0.2258], ["H", 0.0655, 0.8501, 0.2602], ["H", 0.9782, 0.5335, 0.8859], ["H", 0.1381, 0.9958, 0.9241], ["H", 0.7136, 0.5946, 0.8396], ["H", 0.3351, 0.2926, 0.8972]]}, "definitions": "The barrier for holes is the channel's valence edge less the insulator's, and that for electrons is the insulator's conduction edge less the channel's. By our own rule, the glass's valence edge passes over one filled level for every 20 anions, which in oxides usually puts it 0.2 to 0.7 eV under the highest, and with nitrogen can put it further. Its conduction edge passes over up to as many empty levels that are spread over fewer than ten atoms.", "run_times": ["r²SCAN and HSE06 on the channel in our DFT code, 2 runs (3 to 12 atoms): 8 to 30 s each on 16 vCPUs (AMD EPYC, Intel Xeon).", "melt, quench and vibrations of the glass with PET-MAD, 6 runs (112 atoms): 1,949 to 2,708 s each on 4 vCPUs (AMD EPYC).", "r²SCAN relaxation of the glass in our DFT code, 6 runs (112 atoms): 209 to 543 s each on 16 vCPUs (AMD EPYC).", "levels of the glass in our DFT code, once with HSE06 and twice with dielectric-dependent PBE0, 6 runs (112 atoms): 307 to 638 s each on 16 vCPUs (AMD EPYC).", "melt and quench of the film with PET-MAD, 16 runs (124 atoms): 899 to 2,274 s each on 4 vCPUs (AMD EPYC, Intel Xeon).", "relaxation of the sheet on the film with PET-MAD and D3, 16 runs (160 atoms): 466 to 1,308 s each on 4 vCPUs (AMD EPYC).", "r²SCAN+rVV10 relaxation of the stack in our DFT code, 16 runs (160 atoms): 60 to 204 s each on 16 vCPUs (AMD EPYC, Intel Xeon)."]}